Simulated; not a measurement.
{"molecule": "SnMe3(NHtBu)", "what": "The cross section and rate for the ionisation of (tert-butylamido)trimethyltin by electrons, with its polarisability, in the gas", "formula": "C7H19NSn", "ligands": {"Me": "methyl", "NHtBu": "tert-butylamido"}, "about": "Each species is calculated as one molecule in vacuum, in its lowest form found. Molecules are chosen to fill series, and some have never been made.", "series": ["The ions of MMe3(NHtBu), in the gas", "The ions of Sn(NHtBu)X3, in the gas", "The ions of SnMe3X, in the gas"], "method": {"structure": "The lowest form found of the neutral, a singlet, from starts that the learned potential OrbMol-v2 proposed. It was relaxed in ωB97X-D3(BJ), in PySCF.", "cross_section": "The binary-encounter-Bethe (BEB) model of Kim and Rudd (Phys. Rev. A 50, 3954), a formula with no fitted constant, on the binding and kinetic energies of Hartree–Fock orbitals from PySCF 2.15.1. Those are in def2-TZVP. The level with the largest share (95%) of the orbital that ωB97X-D3(BJ)'s ion lacks is moved to ωB97M-V's vertical ionisation energy, as is any that lies above that, and the others keep Hartree–Fock's energies, which are often too deep. The rates depend strongly on those levels, so they're rougher than the peak. It's the total over all the ions that a collision gives, but leaves out excitation followed by autoionisation. Orbitals of like energies are listed together. Atoms beyond Ne have that basis uncontracted, and SBKJC core potentials, after Huo and Kim (Chem. Phys. Lett. 319, 576). Ionisation from those cores is left out.", "on_G₀W₀'s_levels": "The same sum, on ωB97X-D3(BJ)'s orbitals in that basis, with their binding energies from PySCF's G₀W₀ (density-fitted, by analytic continuation), and with no level moved. Each estimates a band of the photoelectron spectrum, without spin–orbit coupling, though beyond about 20 eV a real band often breaks up into satellites. Levels that DFT puts deeper than 40 eV only keep DFT's energies, and are marked so. A level's make-up is Löwdin's, in the free atoms' orbitals.", "dipole_and_polarisability": "ωB97M-V without its VV10 term, in PySCF, with all electrons in x2c-TZVPPall and diffuse functions. The polarisability is the electronic part alone, from the dipole in small static fields."}, "checks_against_measurements": ["On 13 measured peak cross sections of main-group molecules (etchants, CO2 and halides of Si, Ga, Ge and Sn), BEB on Hartree–Fock's levels is off by a mean of 1.54 Å² (20.6%), and it misses the limits that were set beforehand (20% in values, 50% in their differences, and 85% of those with the right sign). Its mean signed error is -9.8%, and its largest is 3.71 Å². Its differences between related molecules are 38% off, and 10 of the 11 that are clearly not zero have the right sign. On those 13, BEB on G₀W₀'s levels is off by 22.7%, and misses the limits too. On 7 more (alcohols, oxides of nitrogen and C2H2), which are too few to judge, the two are off by 12.5% and 20.6%, or 16.1% and 19.5% with a rough value for SiMe4.", "The rates, and the cross sections away from the peak, aren't checked.", "On 240 measured photoelectron bands up to 20 eV, of 50 small closed-shell molecules with no metal (matched in order), G₀W₀ is off by a mean of 0.24 eV (1.6%) and at most 1.0 eV, which passes the limit of 3% that was set beforehand. On 58 measured first bands of closed shells, many with heavy atoms, G₀W₀ is off by a mean of 0.15 eV (1.3%) and at most 0.5 eV, which passes the limit of 3% that was set beforehand. Radicals' aren't checked.", "On 16 measured polarisabilities (of hydrides, halides, three metallocenes and OsO4), ωB97M-V is off by a mean of 0.31 Å³ (3.6%), which passes the limit of 6% that was set beforehand, as do its trends. It had no case like this one, so this counts as unchecked."], "vertical_ionisation_energy_eV": {"ωB97M-V": 7.92, "PBE0-D3(BJ)": 7.68, "r²SCAN-D4": 7.56, "B2GP-PLYP-D3(BJ)": 7.89}, "Hartree–Fock_orbitals_[binding_eV,kinetic_eV,electrons]": [[9.3, 41.0, 2, "moved to the ionisation energy"], [10.8, 27.1, 4], [11.7, 36.3, 2], [12.8, 33.7, 4], [13.8, 28.4, 2], [13.9, 32.9, 2], [14.6, 26.4, 8], [14.9, 24.9, 6], [15.1, 24.2, 2], [15.8, 23.8, 2], [16.3, 26.2, 2], [16.9, 26.0, 2], [17.3, 26.9, 2], [20.1, 36.7, 2], [25.0, 33.5, 8], [25.5, 30.5, 2], [27.4, 41.0, 2], [31.6, 42.0, 2], [305.2, 435.9, 14], [422.0, 601.9, 2]], "BEB_cross_section_Å²": {"8 eV": 0.0152, "10 eV": 0.415, "12 eV": 1.12, "15 eV": 3.13, "20 eV": 9.01, "30 eV": 17.5, "50 eV": 24.3, "70 eV": 25.7, "100 eV": 24.8, "200 eV": 19.5, "500 eV": 11.3, "1000 eV": 6.8}, "its_peak": {"eV": 72, "Å²": 25.7}, "BEB_rate_coefficient_for_Maxwellian_electrons_m³_per_s": {"kT = 2 eV": {"value": 7e-16, "with_the_methods'_highest_and_lowest_ionisation_energies": [7e-16, 8.2e-16]}, "kT = 3 eV": {"value": 5.1e-15, "with_the_methods'_highest_and_lowest_ionisation_energies": [5.1e-15, 5.6e-15]}, "kT = 5 eV": {"value": 3.3e-14, "with_the_methods'_highest_and_lowest_ionisation_energies": [3.3e-14, 3.4e-14]}, "kT = 10 eV": {"value": 1.7e-13, "with_the_methods'_highest_and_lowest_ionisation_energies": [1.7e-13, 1.8e-13]}}, "on_G₀W₀'s_levels": {"G₀W₀_levels_[binding_eV,kinetic_eV,electrons,make-up]": [[8.2, 43.0, 2, "71% N 2p, 20% C 2p"], [10.2, 27.8, 4, "68% C 2p"], [10.8, 36.9, 2, "47% C 2p, 28% N 2p"], [11.9, 34.3, 4, "62% C 2p, 25% H 1s"], [12.9, 34.0, 2, "45% C 2p, 34% H 1s"], [13.0, 29.1, 2, "56% C 2p, 42% H 1s"], [13.7, 26.9, 10, "59% C 2p, 36% H 1s"], [14.1, 24.8, 6, "58% C 2p, 35% H 1s"], [14.7, 24.6, 2, "62% C 2p, 24% H 1s"], [15.1, 26.6, 2, "65% C 2p, 26% H 1s"], [15.8, 26.5, 4, "46% C 2p, 20% N 2p"], [18.1, 37.5, 2, "26% C 2p, 26% H 1s"], [22.0, 34.4, 8, "50% C 2s, 36% H 1s"], [22.4, 30.7, 2, "49% C 2s, 35% H 1s"], [23.7, 41.6, 2, "31% C 2s, 24% N 2s"], [26.8, 42.3, 2, "37% C 2s, 31% N 2s"], [279.2, 435.5, 14, "99% C 1s", "DFT's"], [390.9, 601.4, 2, "100% N 1s", "DFT's"]], "BEB_cross_section_Å²": {"10 eV": 0.309, "12 eV": 1.3, "15 eV": 4.22, "20 eV": 11.0, "30 eV": 20.4, "50 eV": 27.5, "70 eV": 28.7, "100 eV": 27.5, "200 eV": 21.4, "500 eV": 12.3, "1000 eV": 7.39}, "its_peak": {"eV": 70, "Å²": 28.7}, "BEB_rate_coefficient_for_Maxwellian_electrons_m³_per_s": {"kT = 2 eV": 8e-16, "kT = 3 eV": 6.2e-15, "kT = 5 eV": 4e-14, "kT = 10 eV": 2e-13}, "agreement": "Its first level, at 8.24 eV, is 4% above ωB97M-V's vertical ionisation energy. Its peak is 12% above that on Hartree–Fock's levels, and its rate at kT = 3 eV is 20% above theirs."}, "in_ωB97M-V": {"dipole_moment_D": 0.68, "mean_polarisability_Å³": 20.3}, "atoms_in_ωB97X-D3(BJ)_Å": "Sn 0.000 0.000 0.000; C -0.051 -1.574 -1.433; H 0.178 -2.539 -0.956; H 0.695 -1.387 -2.219; H -1.043 -1.646 -1.903; C -1.713 -0.124 1.275; H -2.646 -0.073 0.695; H -1.713 0.698 2.007; H -1.702 -1.078 1.824; C 1.787 -0.073 1.158; H 1.873 -1.037 1.680; H 2.667 0.050 0.510; H 1.794 0.728 1.913; C -1.855 3.180 -0.589; C -0.972 2.459 -1.623; C -0.410 3.485 -2.618; C -1.811 1.425 -2.381; N 0.156 1.767 -0.989; H -2.693 3.714 -1.069; H -2.274 2.462 0.133; H -1.260 3.919 -0.027; H 0.208 2.979 -3.376; H -1.216 4.038 -3.127; H 0.226 4.219 -2.096; H -2.275 0.701 -1.690; H -1.183 0.869 -3.094; H -2.627 1.912 -2.937; H 0.747 2.428 -0.501", "run_times": ["ωB97X-D3(BJ) relaxations of a neutral species, with its vibrations, and its single points in four functionals and with spin–orbit coupling, and its ions at that structure, its Hartree–Fock orbitals and its dipole in small fields, in PySCF (28 atoms): 792 s on 16 vCPUs (AMD EPYC).", "ωB97X-D3(BJ) single points of a neutral and its cation, with the neutral's Hartree–Fock orbitals and G0W0 levels, in PySCF (28 atoms): 131 s on 16 vCPUs (AMD EPYC)."]}